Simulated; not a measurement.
{"formula": "Mg4Rh5Ir", "space_group": "P4/mmm", "property": "Mössbauer parameters", "of": {"nucleus": "193Ir"}, "method": {"name": "r²SCAN", "program": "dft", "known_error": "These runs use the DFT code's usual PAW data, as the ground state did."}, "notes": ["The hyperfine field rests on the calculated magnetic order, leaves out its orbital and dipolar parts, which can be as large, and isn't given as a value. It has hardly been tested at this nucleus, and may be several times off.", "Spin–orbit coupling is left out, which can move the gradients at and beside Ir. In our tests it moved some heavy elements' by next to nothing, and Bi's in Bi₂Se₃ by over half.", "The gradients are those of the magnetic state, whose order, uneven filling of the orbitals or slight distortion can give a site a gradient or an asymmetry that the structure's symmetry forbids.", "The remaining notes are on the crystal's structure and ground state.", "The magnetic orders were compared without spin–orbit coupling, which is strong on Ir, and can change which is lowest.", "r²SCAN can give a metal moments that are too large, or that the real one lacks, and can choose the wrong order."], "structure": {"cell": {"a": 3.038, "c": 15.823}, "sites": [["Mg", "2g", 0, 0, 0.0982], ["Mg", "2g", 0, 0, 0.2948], ["Rh", "1c", 0.5, 0.5, 0], ["Rh", "2h", 0.5, 0.5, 0.1967], ["Rh", "2h", 0.5, 0.5, 0.4002], ["Ir", "1b", 0, 0, 0.5]], "relaxed_in": "r²SCAN", "starting_structure": "a calculated one from the Alexandria database"}, "values": {"sites": {"Ir": {"isomer_shift_mm_per_s": 0.16, "quadrupole_splitting_mm_per_s": -1.97, "Vzz_1e21_V_per_m2": -12.8, "asymmetry": 0, "Vzz_axis": "along c", "contact_hyperfine_field_T": null}}}, "ground_state": {"method": "r²SCAN", "program": "dft", "energy_above_hull_meV_per_atom": 92, "magnetic_order": "antiferromagnetic"}, "notes_on_the_results": {"notes": ["The parameters are for atoms at rest. Velocities are for the γ ray of 73 keV. The splitting has the sign of eQVzz, for the ground level's tabulated quadrupole moment Q of +751 mb (Stone, IAEA, INDC(NDS)-0833, 2021).", "At Ir the calculation gives a contact hyperfine field of size 28.6 T.", "By Löwdin's projections in the DFT code, Ir's d orbitals hold 7.85 electrons, and dxy + dx²−y² − (dxz + dyz)/2 − dz² is −0.11, with z along the axis of Vzz. These counts move charge from anions to cations, so they compare only between sites with like neighbours, and to about 0.03 electron. A positive imbalance makes Vzz more positive, but uneven p orbitals, which aren't counted, often outweigh it.", "The isomer shift is against Ir metal, from the density at the nucleus by a straight line that is fitted to the measured shifts of 7 sites. So few sites make the known error itself unsure, and five of them are complex ions, which we calculated in salts of our own choice."]}, "run_times": {"this_property": ["r²SCAN single point with electric field gradients (20 atoms, 648 k-points, spin-polarised): 2.1 min on 16 vCPUs (Intel Xeon).", "r²SCAN single point with electric field gradients on a coarser k-mesh as a check (20 atoms, 288 k-points, spin-polarised): 3.9 min on 4 vCPUs (Intel Xeon).", "r²SCAN single point (20 atoms, 288 k-points, spin-polarised): 49 s on 16 vCPUs (Intel Xeon).", "Together these used 62 vCPU-minutes."]}}